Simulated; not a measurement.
{"formula": "Cs3ZnH5", "space_group": "I4/mcm", "property": "point defect", "of": {"defect": "Cu on Zn's site"}, "method": {"name": "HSE06 supercell at one k-point, with the atoms held where r²SCAN left them after a search in PBEsol, and corrected for its size", "program": "VASP 6.6.1, with our DFT code for the band gap and the permittivities, and pydefect 0.10.1 for the correction", "known_error": "Twelve levels of V to Ni in five semiconductors, none an oxide or halide, lay 0.2 eV too near the valence band on average and up to 0.75."}, "notes": ["Charges from +3 to −3 were calculated, in a supercell of 72 atoms whose images lie 11.7 Å apart. There, at one mean-value k-point, away from Γ, VASP relaxed 24 defect structures with PBEsol, and then, with r²SCAN, the best at each charge that the defect held. A relaxation stops, often at its first step in the second functional, once it is predicted to gain under 4 meV more in the first or 8 meV in the second, and that gain is counted. One that runs out of steps may have up to 50 meV left. The size correction (after Kumagai and Oba) uses a static permittivity of 8.0 to 8.6 by axis.", "Where Cu has a partly filled d or f shell, its levels are less sure, since its structures and spins come from semilocal functionals, and a hybrid too can misplace such a shell.", "Each charge's spin was chosen at a k-point that splits degenerate levels, and in PBEsol unless another came close there, so a higher one may be the true one. Only the nearest neighbours are listed, so longer bonds may be left out.", "The remaining notes are on the crystal's structure and ground state.", "The gap in r²SCAN is typically 20 to 30% too narrow, by our tests."], "caution": "Some of these results are doubtful; see the notes after them.", "values": {"host_band_gap_eV": 3.71, "stable_charges": [1, -1], "further_charges_may_be_stable": true, "transition_levels": [{"charges": "+1/-1", "above_valence_band_eV": 1.45, "below_conduction_band_eV": 2.26}]}, "structure": {"cell": {"a": 8.246, "c": 12.206}, "sites": [["Cs", "4a", 0, 0, 0.25], ["Cs", "8h", 0.1781, 0.6781, 0], ["Zn", "4b", 0, 0.5, 0.25], ["H", "4c", 0, 0, 0], ["H", "16l", 0.1149, 0.6149, 0.3297]], "relaxed_in": "r²SCAN", "starting_structure": "a calculated one from the Materials Project"}, "ground_state": {"method": "r²SCAN", "program": "our DFT code", "energy_above_hull_meV_per_atom": 0, "magnetic_order": "none"}, "notes_on_the_results": {"notes": ["VASP then ran HSE06 on three of the defect's structures and on the perfect cell, with the atoms held. Those are the states that were stable in r²SCAN or might become so, with any other spin that lay lowest in PBEsol but that neither of the two could hold, and the hybrid hasn't tested any other charge. The valence-band top is the perfect cell's highest level, moved by r²SCAN's step from its k-point to the true top, and the gap of 3.7 eV is HSE06's by our DFT code.", "As the Fermi level rises through the gap, the defect's charge goes from +1 to −1. (+1/−1) lies 1.45 eV above the valence-band top and 2.26 eV below the conduction-band bottom. It takes more than one electron at once, but there the charge 0 lies 0.03 eV higher, so near that a negative U isn't shown.", "Counting from the valence-band top, the study from r²SCAN's energies, in the same gap, has (+1/0) at 1.38 eV; (0/−1) at 1.46 eV.", "At a charge of −1, it has 4 H at 1.66 Å, where Zn had 4 H at 1.66 Å. At a charge of +1, it has 4 H at 1.49 Å, where Zn had 4 H at 1.66 Å, and 2 H atoms have moved 0.9 to 1.2 Å off their sites.", "HSE06 often makes so wide a gap too narrow, by a few tenths of an eV or, in the widest, by over 2 eV, so levels may lie further from one edge or both than is given, and one just inside the true gap may be missed."]}, "run_times": {"this_property": ["Our DFT code, r²SCAN single point (18 atoms, 3×3×3 k-mesh): 7 s on 4 vCPUs (AMD EPYC).", "Our DFT code, HSE06 single point (18 atoms, 16 k-points): 36 s on 16 vCPUs (AMD EPYC).", "Our DFT code, r²SCAN single point with band energies (18 atoms, 75 k-points, bands at 4 k-points): 10 s on 4 vCPUs (AMD EPYC).", "Our DFT code, r²SCAN DFPT Γ-point phonons, permittivity and Born charges with their ground state (18 atoms, 3×3×3 k-mesh, further k-points of its own for the field's response): 28 s on 16 vCPUs (AMD EPYC).", "pydefect, finite-size charge corrections, 27 runs: 2 to 3 s each on 4 vCPUs, summing to 62 s.", "Its runs, timed or not, include those on the perfect crystal, and the semilocal search for the defect's structures."]}}